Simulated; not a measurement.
{"formula": "GdMgPd", "space_group": "P-62m", "property": "orbital make-up of the electronic states", "method": {"name": "r²SCAN, with Löwdin's projections of the states", "program": "our DFT code", "known_error": "In our tests on 61 crystals, our DFT code and VASP agreed within 0.05 eV on a centre and 1 point on a share nine times in ten, but another choice of orbitals often changes a share by 10 to 60% of itself, and typically moves a centre by 0.1 eV, or by 0.3 for an early metal's d and 0.7 for a metal's p."}, "notes": ["Our DFT code projects the states on free atoms' orbitals, made orthogonal by Löwdin's method, and our own script averages over energy, so counts and shares are approximate.", "A shell's centre is the mean energy of the middle 80% of its filled states, over all its element's atoms, and its marks are the means around their 10% and 90% points. Its count includes its share of the bonds, so a formally empty shell has one too.", "r²SCAN puts Gd's filled 4f states about 3 eV too high, and its empty ones too low.", "Energies are from the Fermi level, and states are counted down to −12 eV, or −17 for Gd 5d. A shell may have gaps between its marks, so its centre is a mean and needn't be a level. Weight in a distant band can pull a mark far out, and the centre too.", "Densities of states are of both spins, and are converged to about 5%, except beside narrow peaks and in dips. Those at the Fermi level are averaged over about 0.1 eV, so beside a steep edge they take in its tail.", "The rest of the states lies in shells that aren't named, such as most elements' outer s, or in no orbital, as between the atoms. Most metals' empty p shells aren't projected on, so their neighbours' counts and shares take in part of that weight.", "The d shell of Gd is wide enough to take in part of the neighbours' states, so its weight in the filled states and at the Fermi level can be too high.", "These states are calculated without spin–orbit coupling, which would split Gd 4f.", "The remaining notes are on the crystal's structure and ground state.", "r²SCAN can choose the wrong magnetic order in a metal."], "caution": "The crystal's structure or ground state is in some doubt; see the notes after the results.", "values": {"filled_shells": {"Gd 5d": {"electrons_per_atom": 2.3, "centre_eV": -2.05, "lower_mark_eV": -4.1, "upper_mark_eV": -0.2}, "Gd 4f": {"electrons_per_atom": 7.0, "centre_eV": -5.67, "lower_mark_eV": -5.7, "upper_mark_eV": -5.6}, "Pd 4d": {"electrons_per_atom": 9.4, "centre_eV": -3.42, "lower_mark_eV": -4.0, "upper_mark_eV": -2.8}}, "states_at_the_fermi_level_per_eV_per_atom": 0.64, "mean_states_per_eV_per_atom_in_ranges_from_the_fermi_level": {"−1.5 to 0 eV": 0.46, "−0.3 to 0 eV": 0.65, "0 to 0.3 eV": 0.67, "0 to 1.5 eV": 1.37}, "shares_at_the_fermi_level_percent": {"Gd 5d": 53, "Pd 4d": 6, "Gd 4f": 2, "the rest": 38}, "states_at_the_fermi_level_per_eV_per_atom_of_its_element": {"Gd 5d": 1.02, "Gd 4f": 0.042, "Pd 4d": 0.12}}, "structure": {"cell": {"a": 7.497, "c": 4.071}, "sites": [["Gd", "3f", 0.4144, 0, 0], ["Mg", "3g", 0.7587, 0, 0.5], ["Pd", "1a", 0, 0, 0], ["Pd", "2d", "1/3", "2/3", 0.5]], "relaxed_in": "r²SCAN", "starting_structure": "a measured one from the Crystallography Open Database"}, "ground_state": {"method": "r²SCAN", "program": "our DFT code", "energy_above_hull_meV_per_atom": 0, "magnetic_order": "ferromagnetic", "kind_of_order_is_decided_in_this_method": false}, "notes_on_the_results": {"notes": ["Within 1.5 eV of the Fermi level the density of states, per eV and atom and averaged over about 0.1 eV, is highest (8.34) at the upper end of that range. Within 1.5 eV of the Fermi level it is lowest (0.35) at −1.40 eV.", "The remaining notes are on the crystal's structure and ground state.", "The magnetic order is undecided, since the lowest states are too close to rank with confidence."]}, "run_times": {"this_property": ["Our DFT code, r²SCAN single point with density of states (9 atoms, 324 k-points, 1,600-point k-mesh for the density of states, spin-polarised): 59 s on 16 vCPUs (AMD EPYC)."]}}